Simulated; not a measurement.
{"case": "Pt in place of Ti at the interface of C49-TiSi₂(010) on Si₀.₅Ge₀.₅(001)", "method": "The results below are calculated by density functional theory, and not measured. Each follows the name of its functional. The learned potential PET-MAD relaxed 250 starting structures. From its lowest and undistorted sites, r²SCAN in our DFT code (PAW, 500 eV, Gaussian smearing of 0.1 eV) relaxed 25 to 0.02 eV/Å on a shifted 3×3 k-mesh, and gave the listed sites' values on 5×5. The slab has a dipole correction. Its two ends are held, at the distance that PET-MAD's relaxation or else the clean cell gave, unless r²SCAN's stress across it was over 0.3 GPa and so reset that. HSE06, also in our DFT code, ran on the whole cell at r²SCAN's structures. Its value is its difference from r²SCAN on 3×3, added to r²SCAN's. Taking that on 2×2 instead moves the energies and shifts that are given by up to 0.09 eV. For 3 of HSE06's sites our DFT code warned that a state with a gap or unpaired electrons might lie lower, which wasn't pursued. Band edges are the bulk crystal's in the same functional, placed in the cell by the potential at its atoms. For the lower density, only each region's lowest site, and any undistorted rival of a distorted one, were relaxed again by r²SCAN in a wider cell, with spin where they had it and values on 3×3. The meshes leave a change of under about 0.03 eV between the densities unresolved. A site has spin only where a moment is given. Nothing has spin–orbit coupling.", "check_against_measurements": "This method failed its check against measurements: r²SCAN missed 14 segregation and partition energies at silicides and germanides by 0.46 eV (root mean square), against 0.28 eV for guessing zero, though nearly all of those rest on one study each and about half weren't at equilibrium. Its shifts at the lowest site missed 22 measured changes in the effective barrier, mostly at unknown densities of dopant, by 0.26 eV, against 0.29 eV for guessing no change, and had the right sign for only 11 of the 15 that were 0.1 eV or more. No measurement tested the segregation energy from the semiconductor's interior, which site is lowest, the barriers themselves, or any value in HSE06 or at the lower density.", "numerical_checks": "In 24 cases at contacts, r²SCAN single points in VASP came within 0.08 eV of our DFT code's for one segregation energy each and any shift, and a finer k-mesh moved those by up to 0.04 eV. A longer search found no lower site for that energy but for a form of Se in Si that only a dense sheet can take. A slab thinner by a fifth moved four dopants' energies at one contact by up to 0.07 eV from the semiconductor's interior and 0.13 eV from the metal's.", "limits": "This is one ordered interface at 0 K, with one dopant atom in each cell. It has no steps, dislocations, vacancies, clusters or second phases, which can dominate a real sample, and nothing tests whether so much of the dopant would dissolve.", "interface": "Calculated figures here are r²SCAN's, unless another method is named. C49-TiSi₂ (space group Cmcm, with a = 3.53, b = 13.52 and c = 3.57 Å before straining) is laid with its (010) face on Si₀.₅Ge₀.₅(001), and its [1 0 1] direction along the semiconductor's [2 1 0]. The semiconductor has r²SCAN's own lattice, and the contact is strained to fit it, by −1.0% both along that direction and across it, with a shear strain of 0.5%. That leaves it under a mean compression of 2.8 GPa, which a relaxed film lacks. That stress raises a dopant's energy inside the contact by about 0.09 eV for each 5 Å³ that it adds, and does the opposite for one that shrinks the crystal. This orientation was picked because it fits a small cell, and needn't be the one in which a real film grows. The SiGe is an ordered stand-in for the random alloy, in which every atom has two Si and two Ge neighbours. The Si₀.₅Ge₀.₅ ends in a plane of 2 Si and 2 Ge, with 1 bond between those atoms. The next plane has 5 Si, and the one over it 5 Ti. The bonds from the semiconductor to the contact, up to 1.2 times the sum of the covalent radii, are 3 Ge–Si of 2.45 to 2.68 Å, 2 Si–Si of 2.37 to 2.39 Å, 2 Si–Ti of 2.64 to 2.83 Å and 2 Ge–Ti of 2.68 to 2.81 Å. The slab has 29 Å of the semiconductor under 17 Å of the contact. The contact's far face is held on the strained crystal's sites, and is bare. Hydrogen closes every bond of the semiconductor's far face. The learned potential PET-MAD searched over where each crystal ends and how the two lie, with single atoms of Ti and Si added or removed, and r²SCAN relaxed 10 of its lowest structures. The lowest of those was taken. Short anneals with that potential then found no lower arrangement of the same atoms, and in r²SCAN another is only 0.16 eV higher. The search may have missed a lower structure, and kept only abrupt ones, so any mixing or further reaction of the two crystals is left out. The structure wasn't compared with a measured one.", "definitions": "The segregation energy is that of the cell with Pt on the lowest site found at the interface, less that with it on the lowest found in one side's interior, both in place of Ti. It is negative where the dopant prefers the interface, which reaches from about 3.0 Å under the boundary to 4.6 Å over it. The boundary is the height at which Si₀.₅Ge₀.₅, below, meets C49-TiSi₂. The energies in sites count from that lowest site at the interface. Every cell is neutral and has one dopant, so in an interior too the dopants form a sheet. Its carriers can pass to the other side, 1 to 2 nm away, so that reference isn't a bulk crystal's at a set Fermi level. The shift is the doped cell's barrier for electrons less the clean cell's, from the electrostatic potential at the deep atoms of each side, so that it includes any band bending in the first 1 to 2 nm. The barrier for holes changes by as much the other way. A barrier lies between the Fermi level and a band edge of bulk Si₀.₅Ge₀.₅, and is negative where the Fermi level is in that band. Pt was also tried in place of Ge or Si or as an interstitial, with DFT only where the potential put that near the lowest. Sites that replace different atoms are compared at the chemical potentials that the crystals Si, Ge and TiSi₂ set.", "warnings": ["Some of these results are doubtful; see the notes after them."], "dopant_density_in_1e14_per_cm2": 1.62, "segregation_energy_eV": {"from the interior of C49-TiSi₂": {"r2SCAN": -2.37, "HSE06": -2.16}}, "electron_barrier_shift_eV": {"r2SCAN": 0.16, "HSE06": 0.22}, "lowest_site_at_the_interface": {"relaxed_in": "r2SCAN", "place": "the second atomic layer of C49-TiSi₂", "sort": "in place of Ti", "height_over_the_boundary_A": 1.5, "neighbours": "6 Si at 2.46 to 2.61 Å and 2 Ti at 2.91 to 2.98 Å", "replaces_atom": 97, "moved_off_that_site_A": 1.1, "largest_move_of_another_atom_A": 1.2}, "barriers_eV": {"r2SCAN": {"clean": {"for electrons": 0.39, "for holes": 0.2}, "doped": {"for electrons": 0.55, "for holes": 0.04}}, "HSE06": {"clean": {"for electrons": 0.53, "for holes": 0.4}, "doped": {"for electrons": 0.75, "for holes": 0.18}}}, "at_a_lower_density_in_r2SCAN": {"dopant_density_in_1e14_per_cm2": 0.81, "segregation_energy_eV": {"from the interior of C49-TiSi₂": -2.37}, "electron_barrier_shift_eV": 0.1, "neighbours_at_the_interface": "6 Si at 2.45 to 2.61 Å and 2 Ti at 2.83 to 2.90 Å"}, "over_all_sorts_of_site_in_r2SCAN": {"lowest_sort": {"at the interface": "in place of Ge", "inside Si₀.₅Ge₀.₅": "in place of Ge", "inside C49-TiSi₂": "in place of Si"}, "segregation_energy_eV": {"from the interior of Si₀.₅Ge₀.₅": -1.93, "from the interior of C49-TiSi₂": -1.13}, "electron_barrier_shift_eV": 0.26}, "sites": [{"relaxed_in": "r2SCAN", "place": "the interior of Si₀.₅Ge₀.₅", "sort": "in place of Ge", "height_over_the_boundary_A": -16.2, "neighbours": "2 Si at 2.33 Å and 2 Ge at 2.43 Å", "replaces_atom": 46, "counts_as_the_interface": false, "energy_eV": {"r2SCAN": 1.48}}, {"relaxed_in": "r2SCAN", "place": "the interior of Si₀.₅Ge₀.₅", "sort": "in place of Si", "height_over_the_boundary_A": -16.2, "neighbours": "2 Si at 2.33 Å and 2 Ge at 2.42 Å", "replaces_atom": 44, "counts_as_the_interface": false, "energy_eV": {"r2SCAN": 1.53}}, {"relaxed_in": "r2SCAN", "place": "the first atomic layer of Si₀.₅Ge₀.₅", "sort": "in place of Ge", "height_over_the_boundary_A": -0.7, "neighbours": "4 Si at 2.33 to 2.45 Å, 1 Ge at 2.47 Å and 2 Ti at 2.77 to 3.09 Å", "replaces_atom": 96, "moved_off_that_site_A": 0.4, "counts_as_the_interface": true, "energy_eV": {"r2SCAN": -0.45, "HSE06": -0.52}, "electron_barrier_shift_eV": {"r2SCAN": 0.26, "HSE06": 0.45}}, {"relaxed_in": "r2SCAN", "place": "the first atomic layer of Si₀.₅Ge₀.₅", "sort": "in place of Si", "height_over_the_boundary_A": -0.7, "neighbours": "3 Si at 2.32 to 2.43 Å, 2 Ge at 2.45 to 2.54 Å and 2 Ti at 2.78 to 3.07 Å", "replaces_atom": 95, "moved_off_that_site_A": 0.5, "counts_as_the_interface": true, "energy_eV": {"r2SCAN": -0.38}, "electron_barrier_shift_eV": {"r2SCAN": 0.27}}, {"relaxed_in": "r2SCAN", "place": "the second atomic layer of C49-TiSi₂", "sort": "in place of Ti", "height_over_the_boundary_A": 1.5, "neighbours": "7 Si at 2.44 to 2.67 Å and 2 Ti at 3.04 to 3.13 Å", "replaces_atom": 109, "moved_off_that_site_A": 0.7, "largest_move_of_another_atom_A": 0.8, "counts_as_the_interface": true, "energy_eV": {"r2SCAN": 0.42}, "electron_barrier_shift_eV": {"r2SCAN": 0.0}}, {"relaxed_in": "r2SCAN", "place": "the second atomic layer of C49-TiSi₂", "sort": "in place of Ti", "height_over_the_boundary_A": 1.5, "neighbours": "6 Si at 2.46 to 2.61 Å and 2 Ti at 2.91 to 2.98 Å", "replaces_atom": 97, "moved_off_that_site_A": 1.1, "largest_move_of_another_atom_A": 1.2, "counts_as_the_interface": true, "energy_eV": {"r2SCAN": 0.0, "HSE06": 0.0}, "electron_barrier_shift_eV": {"r2SCAN": 0.16, "HSE06": 0.22}}, {"relaxed_in": "r2SCAN", "place": "the second atomic layer of C49-TiSi₂", "sort": "in place of Ti", "height_over_the_boundary_A": 1.9, "neighbours": "8 Si at 2.42 to 2.79 Å and 1 Ti at 3.12 Å", "replaces_atom": 121, "moved_off_that_site_A": 0.4, "counts_as_the_interface": true, "energy_eV": {"r2SCAN": 0.3}, "electron_barrier_shift_eV": {"r2SCAN": 0.03}}, {"relaxed_in": "r2SCAN", "place": "the second atomic layer of C49-TiSi₂", "sort": "in place of Ti", "height_over_the_boundary_A": 2.0, "neighbours": "8 Si at 2.36 to 3.09 Å and 2 Ti at 3.14 to 3.27 Å", "replaces_atom": 115, "moved_off_that_site_A": 0.6, "largest_move_of_another_atom_A": 1.2, "counts_as_the_interface": true, "energy_eV": {"r2SCAN": 0.54}, "electron_barrier_shift_eV": {"r2SCAN": 0.1}}, {"relaxed_in": "r2SCAN", "place": "the interior of C49-TiSi₂", "sort": "in place of Ti", "height_over_the_boundary_A": 9.0, "neighbours": "8 Si at 2.33 to 3.04 Å and 1 Ti at 3.22 Å", "replaces_atom": 127, "moved_off_that_site_A": 0.7, "counts_as_the_interface": false, "energy_eV": {"r2SCAN": 2.39}}, {"relaxed_in": "r2SCAN", "place": "the interior of C49-TiSi₂", "sort": "in place of Ti", "height_over_the_boundary_A": 9.0, "neighbours": "8 Si at 2.34 to 3.00 Å and 1 Ti at 3.26 Å", "replaces_atom": 129, "moved_off_that_site_A": 0.7, "counts_as_the_interface": false, "energy_eV": {"r2SCAN": 2.37, "HSE06": 2.16}}, {"relaxed_in": "r2SCAN", "place": "the interior of C49-TiSi₂", "sort": "in place of Si", "height_over_the_boundary_A": 10.5, "neighbours": "4 Si at 2.44 to 2.45 Å and 4 Ti at 2.72 to 2.79 Å", "replaces_atom": 147, "counts_as_the_interface": false, "energy_eV": {"r2SCAN": 0.68}}], "change_in_an_electrons_potential_energy": {"about": "In r²SCAN, with the dopant on that lowest site: the median over the other atoms in slices of 4 Å, against the deep atoms of Si₀.₅Ge₀.₅.", "height_over_the_boundary_A": [-29, -26, -22, -18, -13, -10, -6, -2, 2, 7, 10, 14, 17], "eV": [0.0, 0.0, 0.0, 0.0, 0.0, 0.0, 0.0, 0.02, -0.18, -0.16, -0.16, -0.16, -0.16]}, "structures": {"about": "Cartesian positions in Å, both relaxed in r²SCAN. The doped one has the lowest site at the interface, and began from PET-MAD's relaxed structure. Atoms count from 1.", "cell": [[5.5488, 5.5488, 0.0], [-5.5488, 5.5488, 0.0], [0.0, 0.0, 61.5649]], "boundary_z": 37.86, "held_atoms": [1, 2, 3, 5, 17, 18, 19, 21, 33, 34, 35, 36, 37, 38, 39, 40, 141, 143, 144, 149, 151, 152, 157, 159, 160, 165, 167, 168, 173, 175, 176], "clean": ["Si -1.582 3.877 7.877", "Ge 1.146 6.705 7.832", "Si -0.002 8.294 9.186", "Si -1.340 6.912 10.558", "Ge -2.709 5.556 9.133", "Ge -4.159 4.162 10.533", "Si -0.030 11.051 11.935", "Si -1.361 9.669 13.323", "Ge -2.748 8.291 11.929", "Ge 1.350 1.354 13.316", "Si -0.029 2.739 14.712", "Si 4.187 6.904 16.099", "Ge 2.804 5.519 14.704", "Ge 1.355 4.133 16.095", "Si -0.030 5.520 17.485", "Ge -2.745 2.747 17.486", "Si -1.583 9.426 7.876", "Ge 1.146 1.156 7.832", "Si -0.001 2.745 9.186", "Si -1.340 1.363 10.557", "Ge 2.839 5.557 9.132", "Ge 1.390 4.162 10.533", "Si -0.029 5.502 11.935", "Si -1.361 4.120 13.323", "Ge 2.800 8.291 11.928", "Ge 1.351 6.903 13.316", "Si -0.029 8.288 14.711", "Si -1.362 6.904 16.097", "Ge -2.745 5.518 14.704", "Ge 1.355 9.681 16.096", "Si -0.030 11.068 17.487", "Ge -2.745 8.295 17.484", "H -2.648 2.873 7.648", "H -1.130 4.266 6.517", "H 0.110 5.599 7.601", "H 1.552 7.171 6.435", "H -2.649 8.422 7.647", "H -1.129 9.815 6.517", "H -5.438 5.599 7.603", "H 1.552 1.621 6.434", "Si -1.361 4.136 18.875", "Ge 1.353 6.910 18.874", "Si -0.031 8.298 20.265", "Si -1.362 6.913 21.655", "Ge -2.745 5.525 20.263", "Ge 1.354 9.689 21.651", "Si 5.518 5.531 23.037", "Si -1.360 9.697 24.429", "Ge -2.746 8.302 23.046", "Ge 1.349 1.367 24.432", "Si -0.033 2.757 25.822", "Si -1.364 1.373 27.217", "Ge 2.805 5.535 25.821", "Ge 1.354 4.148 27.205", "Si -0.034 5.550 28.578", "Ge -2.742 2.758 28.618", "Si -1.362 9.683 18.875", "Ge 1.354 1.362 18.874", "Si -0.029 2.751 20.263", "Si -1.362 1.365 21.648", "Ge 2.802 5.523 20.263", "Ge 1.354 4.139 21.656", "Si -0.031 5.529 23.046", "Si -1.365 4.140 24.431", "Ge -2.745 2.753 23.038", "Ge 1.356 6.920 24.431", "Si -0.026 8.314 25.817", "Si -1.363 6.923 27.187", "Ge -2.753 5.525 25.819", "Ge 1.352 9.695 27.227", "Si 5.511 5.539 28.615", "Ge -2.743 8.301 28.581", "Si -1.349 4.174 29.978", "Ge 1.338 6.918 29.994", "Si -0.038 8.316 31.386", "Si -1.367 6.929 32.778", "Ge -2.742 5.541 31.379", "Ge 1.355 9.706 32.771", "Si -0.046 0.081 34.066", "Si 4.239 4.278 35.501", "Ge -2.695 8.297 34.242", "Ge 1.319 1.363 35.595", "Si 0.000 2.793 37.016", "Ge 2.780 5.544 36.977", "Si -1.378 9.682 29.986", "Ge 1.362 1.386 29.989", "Si -0.005 2.806 31.364", "Si -1.366 1.388 32.647", "Ge 2.767 5.500 31.374", "Ge 1.348 4.147 32.866", "Si -0.097 5.554 34.225", "Si -1.397 4.051 35.541", "Ge 2.817 8.243 34.088", "Ge 1.342 6.957 35.579", "Si 0.414 8.819 36.805", "Ge -3.251 5.007 36.818", "Ti 1.372 9.676 39.329", "Ti -0.823 8.578 43.480", "Si 1.387 9.680 44.101", "Si -0.865 8.562 38.808", "Si 0.834 8.005 41.447", "Si -0.272 10.240 41.442", "Ti -3.046 7.458 39.523", "Ti 0.282 0.792 43.486", "Si -3.049 7.454 44.080", "Si 0.173 0.846 38.847", "Si -3.610 5.803 41.442", "Si 0.833 2.465 41.477", "Ti -0.785 3.019 39.524", "Ti 2.491 7.469 43.488", "Si -0.835 3.016 44.086", "Si 2.590 7.430 38.870", "Si 4.160 6.902 41.475", "Si -2.504 3.566 41.447", "Ti 3.556 5.240 39.526", "Ti 1.388 4.129 43.513", "Si 3.609 5.245 44.085", "Si 1.386 4.123 38.400", "Si 3.037 3.569 41.476", "Si 1.943 5.793 41.482", "Ti 0.274 6.353 39.535", "Ti -1.952 5.231 43.478", "Si 0.273 6.354 44.080", "Si -1.919 5.229 38.910", "Si -0.261 4.691 41.480", "Si -1.388 6.906 41.473", "Ti -3.608 5.793 46.298", "Si -0.280 10.235 45.687", "Ti 3.052 3.575 46.294", "Si 0.834 2.462 45.677", "Ti -0.277 4.685 46.294", "Si -2.495 3.575 45.687", "Ti 4.161 6.905 46.295", "Si 1.940 5.799 45.677", "Ti 0.832 8.016 46.297", "Si -1.388 6.904 45.679", "Ti -0.278 10.235 50.282", "Si -3.607 5.796 50.946", "Si 1.387 9.679 48.298", "Si 0.278 0.801 48.299", "Ti -3.052 7.461 53.073", "Si 0.277 0.802 52.583", "Si -3.607 5.796 55.065", "Si 0.832 2.467 55.065", "Ti 0.832 2.466 50.280", "Si 3.051 3.576 50.946", "Si -3.052 7.460 48.296", "Si 1.387 4.131 48.296", "Ti 3.606 5.241 53.073", "Si 1.387 4.131 52.585", "Si 3.051 3.577 55.065", "Si 1.942 5.796 55.065", "Ti -2.498 3.576 50.282", "Si -0.278 4.686 50.946", "Si -0.832 3.021 48.296", "Si -1.941 5.240 48.298", "Ti 0.277 6.351 53.073", "Si -1.943 5.241 52.583", "Si -0.278 4.686 55.065", "Si -1.388 6.906 55.065", "Ti 1.942 5.795 50.280", "Si 4.161 6.905 50.946", "Si 3.606 5.241 48.296", "Si 2.496 7.460 48.298", "Ti -0.833 3.022 53.073", "Si 2.496 7.461 52.583", "Si 4.161 6.906 55.065", "Si -2.498 3.576 55.065", "Ti -1.388 6.905 50.281", "Si 0.832 8.015 50.946", "Si 0.277 6.350 48.295", "Si -0.834 8.570 48.298", "Ti 1.387 9.680 53.073", "Si -0.833 8.570 52.583", "Si 0.832 8.016 55.065", "Si -0.278 10.235 55.065"], "doped": ["Si -1.582 3.877 7.556", "Ge 1.146 6.705 7.511", "Si -0.002 8.294 8.865", "Si -1.328 6.902 10.235", "Ge -2.709 5.556 8.812", "Ge -4.147 4.152 10.209", "Si -0.008 11.044 11.610", "Si -1.330 9.656 12.996", "Ge -2.727 8.284 11.604", "Ge 1.382 1.339 12.989", "Si 0.010 2.726 14.383", "Si 4.237 6.884 15.769", "Ge 2.844 5.507 14.376", "Ge 1.405 4.112 15.764", "Si 0.028 5.501 17.153", "Ge -2.688 2.729 17.154", "Si -1.583 9.426 7.556", "Ge 1.146 1.156 7.511", "Si -0.001 2.745 8.865", "Si -1.328 1.353 10.234", "Ge 2.839 5.557 8.811", "Ge 1.402 4.152 10.209", "Si -0.008 5.495 11.610", "Si -1.330 4.106 12.996", "Ge 2.822 8.284 11.604", "Ge 1.383 6.888 12.989", "Si 0.010 8.275 14.383", "Si -1.312 6.884 15.767", "Ge -2.705 5.506 14.376", "Ge 1.405 9.661 15.764", "Si 0.029 11.049 17.154", "Ge -2.687 8.277 17.153", "H -2.648 2.873 7.327", "H -1.130 4.266 6.196", "H 0.110 5.599 7.280", "H 1.552 7.171 6.114", "H -2.649 8.422 7.326", "H -1.129 9.815 6.196", "H -5.438 5.599 7.282", "H 1.552 1.621 6.114", "Si -1.293 4.110 18.541", "Ge 1.421 6.884 18.540", "Si 0.046 8.274 19.929", "Si -1.275 6.883 21.318", "Ge -2.669 5.502 19.929", "Ge 1.441 9.657 21.315", "Si 5.612 5.502 22.699", "Si -1.257 9.661 24.088", "Ge -2.652 8.275 22.705", "Ge 1.455 1.332 24.090", "Si 0.082 2.723 25.482", "Si -1.237 1.330 26.873", "Ge 2.918 5.499 25.482", "Ge 1.476 4.107 26.869", "Si 0.092 5.514 28.238", "Ge -2.614 2.720 28.261", "Si -1.293 9.657 18.541", "Ge 1.423 1.335 18.540", "Si 0.047 2.727 19.927", "Si -1.276 1.334 21.311", "Ge 2.878 5.501 19.926", "Ge 1.440 4.108 21.316", "Si 0.065 5.499 22.706", "Si -1.258 4.103 24.090", "Ge -2.650 2.723 22.700", "Ge 1.462 6.882 24.091", "Si 0.086 8.279 25.471", "Si -1.240 6.882 26.841", "Ge -2.639 5.492 25.472", "Ge 1.476 9.654 26.873", "Si 5.651 5.498 28.268", "Ge -2.608 8.258 28.239", "Si -1.221 4.125 29.627", "Ge 1.482 6.879 29.645", "Si 0.121 8.280 31.047", "Si -1.183 6.863 32.428", "Ge -2.594 5.487 31.048", "Ge 1.504 9.665 32.461", "Si 0.085 0.055 33.752", "Si 4.366 4.165 35.119", "Ge -2.553 8.228 33.834", "Ge 1.515 1.326 35.252", "Si 0.190 2.844 36.658", "Ge 2.981 5.415 36.660", "Si -1.225 9.633 29.634", "Ge 1.510 1.335 29.649", "Si 0.133 2.761 31.004", "Si -1.214 1.333 32.289", "Ge 2.923 5.454 31.005", "Ge 1.510 4.096 32.477", "Si 0.131 5.510 33.874", "Si -1.223 4.040 35.143", "Ge 2.991 8.179 33.746", "Ge 1.554 6.899 35.278", "Si 0.572 8.800 36.397", "Ge -3.082 4.909 36.393", "Pt 0.795 10.810 39.336", "Ti -0.843 8.595 43.465", "Si 1.353 9.691 44.130", "Si -0.433 8.724 38.565", "Si 0.809 7.955 41.540", "Si -0.347 10.302 41.456", "Ti -2.924 7.607 39.473", "Ti 0.252 0.814 43.485", "Si -3.075 7.477 44.078", "Si -0.692 1.009 37.852", "Si -3.657 5.888 41.448", "Si 0.811 2.517 41.436", "Ti -0.879 3.006 39.501", "Ti 2.458 7.464 43.530", "Si -0.869 3.031 44.082", "Si 1.952 8.472 39.370", "Si 4.116 6.925 41.493", "Si -2.537 3.524 41.545", "Ti 3.439 5.302 39.511", "Ti 1.352 4.143 43.502", "Si 3.582 5.251 44.087", "Si 1.388 4.190 38.292", "Si 3.034 3.606 41.464", "Si 1.879 5.786 41.490", "Ti 0.163 6.306 39.524", "Ti -2.012 5.243 43.457", "Si 0.233 6.351 44.085", "Si -2.310 5.129 38.648", "Si -0.332 4.688 41.447", "Si -1.439 6.920 41.452", "Ti -3.631 5.802 46.300", "Si -0.312 10.244 45.703", "Ti 3.027 3.581 46.299", "Si 0.805 2.474 45.675", "Ti -0.304 4.693 46.301", "Si -2.518 3.583 45.698", "Ti 4.136 6.913 46.304", "Si 1.912 5.799 45.679", "Ti 0.807 8.022 46.302", "Si -1.417 6.914 45.688", "Ti -0.289 10.238 50.284", "Si -3.615 5.798 50.948", "Si 1.369 9.685 48.301", "Si 0.258 0.806 48.304", "Ti -3.052 7.461 53.073", "Si 0.274 0.803 52.584", "Si -3.607 5.796 55.065", "Si 0.832 2.467 55.065", "Ti 0.820 2.470 50.283", "Si 3.043 3.578 50.948", "Si -3.070 7.465 48.297", "Si 1.369 4.136 48.303", "Ti 3.606 5.241 53.073", "Si 1.383 4.132 52.587", "Si 3.051 3.577 55.065", "Si 1.942 5.796 55.065", "Ti -2.510 3.579 50.285", "Si -0.286 4.688 50.948", "Si -0.850 3.027 48.299", "Si -1.959 5.246 48.305", "Ti 0.277 6.351 53.073", "Si -1.946 5.242 52.584", "Si -0.278 4.686 55.065", "Si -1.388 6.906 55.065", "Ti 1.930 5.798 50.284", "Si 4.153 6.908 50.946", "Si 3.588 5.246 48.300", "Si 2.478 7.467 48.303", "Ti -0.833 3.022 53.073", "Si 2.494 7.462 52.584", "Si 4.161 6.906 55.065", "Si -2.498 3.576 55.065", "Ti -1.400 6.909 50.282", "Si 0.823 8.017 50.948", "Si 0.260 6.355 48.298", "Si -0.852 8.575 48.304", "Ti 1.387 9.680 53.073", "Si -0.835 8.571 52.584", "Si 0.832 8.016 55.065", "Si -0.278 10.235 55.065"]}, "notes_on_the_results": {"warnings": ["At the interface r²SCAN puts Pt 0.45 eV lower in place of Ge, so the main values aren't those of its lowest site.", "In r²SCAN the Fermi level of the doped cell lies at or past a band edge of Si₀.₅Ge₀.₅. Carriers then limit the shift, which depends on the method's gap and the slab's thickness.", "Inside C49-TiSi₂, r²SCAN puts Pt 1.69 eV lower in place of Si, so the main value from there isn't counted from its lowest site."]}, "run_times": ["r²SCAN relaxation in our DFT code, 31 runs (176 to 177 atoms): 284 to 809 s each on 16 vCPUs (AMD EPYC).", "search of the dopant's sites with the learned potential PET-MAD (176 atoms): 586 s on 16 vCPUs (Intel Xeon).", "r²SCAN single point in our DFT code, 25 runs (2 to 176 atoms): 5 to 2,632 s each on 16 vCPUs (AMD EPYC, Intel Xeon).", "r²SCAN relaxation in our DFT code, 5 runs (176 to 352 atoms): 294 to 1,493 s each on 32 vCPUs (AMD EPYC).", "r²SCAN single point in our DFT code, 4 runs (176 to 352 atoms): 255 to 639 s each on 32 vCPUs (AMD EPYC).", "HSE06 single point in our DFT code, 4 runs (176 atoms): 288 to 546 s each on 60 vCPUs (AMD EPYC, Intel Xeon).", "HSE06 single point in our DFT code, 4 runs (176 atoms): 143 to 232 s each on 32 vCPUs (AMD EPYC).", "HSE06 single point in our DFT code, 2 runs (2 atoms): 6 to 7 s each on 16 vCPUs (AMD EPYC).", "HSE06 single point in our DFT code (6 atoms): 49 s on 16 vCPUs (AMD EPYC).", "r²SCAN band edges of a bulk crystal in our DFT code, 2 runs (4 atoms): 8 to 9 s each on 16 vCPUs (AMD EPYC).", "HSE06 band edges of a bulk crystal in our DFT code (4 atoms): 20 s on 16 vCPUs (AMD EPYC)."]}